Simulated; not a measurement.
{"formula": "Sn5O2(PO4)2", "space_group": "P-1", "property": "infrared spectrum", "method": {"name": "r²SCAN, from the harmonic vibrations at Γ and the Born charges", "program": "dft", "known_error": "In our tests of r²SCAN on 200 measured infrared and Raman lines of 41 crystals, half of the frequencies were within 1.6% and nine in ten within 7%, soft ones worst, but no intensity was compared with a measurement."}, "notes": ["By symmetry, the optical modes are 51Ag, seen in Raman spectra alone; and 48Au, seen in infrared spectra alone.", "Only a few kinds of bond are examined in naming a mode's motion, so it may also stretch others.", "The lines are at their harmonic, transverse frequencies. Stability away from Γ wasn't calculated. Intensities are areas, averaged over directions and for a mole of the formula as it's written. A relative one has the largest as 100, and is null where symmetry forbids the line. Only the main shares of the kinetic energy are given.", "The values leave out spin–orbit coupling.", "The remaining notes are on the crystal's structure and ground state.", "The gap in r²SCAN is typically 20 to 30% too narrow, by our tests."], "caution": "Some of these results are doubtful; see the notes after them.", "values": {"infrared_active_lines": 48, "strongest_line_cm-1": 994, "its_intensity_km_per_mol": 2113, "total_intensity_km_per_mol": 15087, "highest_polar_longitudinal_frequency_cm-1": 1107, "lines": [{"frequency_cm-1": 31, "symmetry": "Ag", "relative_intensity": null, "raman_active": true, "kinetic_energy": "Sn 79%, O 17%"}, {"frequency_cm-1": 32, "symmetry": "Au", "relative_intensity": 0, "raman_active": false, "kinetic_energy": "Sn 82%"}, {"frequency_cm-1": 34, "symmetry": "Ag", "relative_intensity": null, "raman_active": true, "kinetic_energy": "Sn 79%, O 17%"}, {"frequency_cm-1": 44, "symmetry": "Au", "relative_intensity": 0, "raman_active": false, "kinetic_energy": "Sn 73%, O 19%"}, {"frequency_cm-1": 51, "symmetry": "Ag", "relative_intensity": null, "raman_active": true, "kinetic_energy": "Sn 90%"}, {"frequency_cm-1": 56, "symmetry": "Ag", "relative_intensity": null, "raman_active": true, "kinetic_energy": "Sn 81%, O 16%"}, {"frequency_cm-1": 65, "symmetry": "Ag", "relative_intensity": null, "raman_active": true, "kinetic_energy": "Sn 63%, O 33%"}, {"frequency_cm-1": 65, "symmetry": "Au", "relative_intensity": 0, "raman_active": false, "kinetic_energy": "Sn 81%, O 16%"}, {"frequency_cm-1": 69, "symmetry": "Ag", "relative_intensity": null, "raman_active": true, "kinetic_energy": "Sn 80%, O 16%"}, {"frequency_cm-1": 72, "symmetry": "Au", "relative_intensity": 0, "raman_active": false, "kinetic_energy": "Sn 76%, O 19%"}, {"frequency_cm-1": 75, "symmetry": "Au", "relative_intensity": 0, "raman_active": false, "kinetic_energy": "Sn 78%, O 17%"}, {"frequency_cm-1": 80, "symmetry": "Ag", "relative_intensity": null, "raman_active": true, "kinetic_energy": "Sn 79%"}, {"frequency_cm-1": 84, "symmetry": "Ag", "relative_intensity": null, "raman_active": true, "kinetic_energy": "Sn 86%"}, {"frequency_cm-1": 86, "symmetry": "Ag", "relative_intensity": null, "raman_active": true, "kinetic_energy": "Sn 80%, O 17%"}, {"frequency_cm-1": 90, "symmetry": "Au", "relative_intensity": 0, "raman_active": false, "kinetic_energy": "Sn 90%"}, {"frequency_cm-1": 99, "symmetry": "Ag", "relative_intensity": null, "raman_active": true, "kinetic_energy": "Sn 72%, O 25%"}, {"frequency_cm-1": 100, "symmetry": "Au", "relative_intensity": 1, "raman_active": false, "kinetic_energy": "Sn 83%"}, {"frequency_cm-1": 110, "symmetry": "Au", "relative_intensity": 2, "raman_active": false, "kinetic_energy": "Sn 49%, O 49%"}, {"frequency_cm-1": 111, "symmetry": "Ag", "relative_intensity": null, "raman_active": true, "kinetic_energy": "Sn 68%, O 27%"}, {"frequency_cm-1": 117, "symmetry": "Ag", "relative_intensity": null, "raman_active": true, "kinetic_energy": "Sn 61%, O 35%"}, {"frequency_cm-1": 122, "symmetry": "Au", "relative_intensity": 3, "raman_active": false, "kinetic_energy": "Sn 51%, O 43%"}, {"frequency_cm-1": 125, "symmetry": "Au", "relative_intensity": 0, "raman_active": false, "kinetic_energy": "Sn 85%"}, {"frequency_cm-1": 127, "symmetry": "Ag", "relative_intensity": null, "raman_active": true, "kinetic_energy": "Sn 64%, O 30%"}, {"frequency_cm-1": 128, "symmetry": "Au", "relative_intensity": 5, "raman_active": false, "kinetic_energy": "O 59%, Sn 31%"}, {"frequency_cm-1": 131, "symmetry": "Au", "relative_intensity": 4, "raman_active": false, "kinetic_energy": "Sn 63%, O 34%"}, {"frequency_cm-1": 132, "symmetry": "Ag", "relative_intensity": null, "raman_active": true, "kinetic_energy": "O 67%, Sn 27%"}, {"frequency_cm-1": 138, "symmetry": "Ag", "relative_intensity": null, "raman_active": true, "kinetic_energy": "Sn 54%, O 40%"}, {"frequency_cm-1": 144, "symmetry": "Ag", "relative_intensity": null, "raman_active": true, "kinetic_energy": "O 57%, Sn 29%"}, {"frequency_cm-1": 151, "symmetry": "Au", "relative_intensity": 1, "raman_active": false, "kinetic_energy": "O 62%, Sn 29%"}, {"frequency_cm-1": 154, "symmetry": "Ag", "relative_intensity": null, "raman_active": true, "kinetic_energy": "O 61%, Sn 28%"}, {"frequency_cm-1": 162, "symmetry": "Au", "relative_intensity": 7, "raman_active": false, "kinetic_energy": "O 58%, Sn 35%"}, {"frequency_cm-1": 172, "symmetry": "Ag", "relative_intensity": null, "raman_active": true, "kinetic_energy": "O 55%, Sn 30%"}, {"frequency_cm-1": 173, "symmetry": "Au", "relative_intensity": 13, "raman_active": false, "kinetic_energy": "O 72%, Sn 18%"}, {"frequency_cm-1": 176, "symmetry": "Au", "relative_intensity": 6, "raman_active": false, "kinetic_energy": "O 62%, Sn 26%"}, {"frequency_cm-1": 181, "symmetry": "Ag", "relative_intensity": null, "raman_active": true, "kinetic_energy": "O 68%, Sn 24%"}, {"frequency_cm-1": 190, "symmetry": "Au", "relative_intensity": 2, "raman_active": false, "kinetic_energy": "O 78%, Sn 17%", "motion": "turns PO₄ groups"}, {"frequency_cm-1": 192, "symmetry": "Ag", "relative_intensity": null, "raman_active": true, "kinetic_energy": "O 65%, Sn 22%"}, {"frequency_cm-1": 193, "symmetry": "Au", "relative_intensity": 1, "raman_active": false, "kinetic_energy": "Sn 61%, O 34%"}, {"frequency_cm-1": 197, "symmetry": "Ag", "relative_intensity": null, "raman_active": true, "kinetic_energy": "Sn 60%, O 32%"}, {"frequency_cm-1": 206, "symmetry": "Ag", "relative_intensity": null, "raman_active": true, "kinetic_energy": "Sn 53%, O 44%"}, {"frequency_cm-1": 215, "symmetry": "Au", "relative_intensity": 5, "raman_active": false, "kinetic_energy": "Sn 72%, O 23%"}, {"frequency_cm-1": 226, "symmetry": "Ag", "relative_intensity": null, "raman_active": true, "kinetic_energy": "O 59%, Sn 30%"}, {"frequency_cm-1": 226, "symmetry": "Au", "relative_intensity": 11, "raman_active": false, "kinetic_energy": "O 60%, Sn 29%"}, {"frequency_cm-1": 228, "symmetry": "Ag", "relative_intensity": null, "raman_active": true, "kinetic_energy": "O 63%, Sn 35%"}, {"frequency_cm-1": 234, "symmetry": "Au", "relative_intensity": 0, "raman_active": false, "kinetic_energy": "O 64%, Sn 34%"}, {"frequency_cm-1": 239, "symmetry": "Au", "relative_intensity": 18, "raman_active": false, "kinetic_energy": "O 58%, Sn 29%"}, {"frequency_cm-1": 244, "symmetry": "Ag", "relative_intensity": null, "raman_active": true, "kinetic_energy": "O 73%, Sn 17%"}, {"frequency_cm-1": 250, "symmetry": "Ag", "relative_intensity": null, "raman_active": true, "kinetic_energy": "O 70%, Sn 21%"}, {"frequency_cm-1": 257, "symmetry": "Au", "relative_intensity": 7, "raman_active": false, "kinetic_energy": "O 89%"}, {"frequency_cm-1": 274, "symmetry": "Au", "relative_intensity": 15, "raman_active": false, "kinetic_energy": "O 70%, Sn 22%"}, {"frequency_cm-1": 277, "symmetry": "Ag", "relative_intensity": null, "raman_active": true, "kinetic_energy": "O 68%, Sn 26%"}, {"frequency_cm-1": 294, "symmetry": "Ag", "relative_intensity": null, "raman_active": true, "kinetic_energy": "O 88%"}, {"frequency_cm-1": 295, "symmetry": "Au", "relative_intensity": 17, "raman_active": false, "kinetic_energy": "O 82%, Sn 15%"}, {"frequency_cm-1": 300, "symmetry": "Ag", "relative_intensity": null, "raman_active": true, "kinetic_energy": "O 75%", "motion": "stretches Sn–O"}, {"frequency_cm-1": 306, "symmetry": "Au", "relative_intensity": 4, "raman_active": false, "kinetic_energy": "O 76%"}, {"frequency_cm-1": 371, "symmetry": "Au", "relative_intensity": 0, "raman_active": false, "kinetic_energy": "O 98%", "motion": "bends PO₄ groups"}, {"frequency_cm-1": 383, "symmetry": "Ag", "relative_intensity": null, "raman_active": true, "kinetic_energy": "O 98%", "motion": "bends PO₄ groups"}, {"frequency_cm-1": 406, "symmetry": "Ag", "relative_intensity": null, "raman_active": true, "kinetic_energy": "O 98%", "motion": "bends PO₄ groups"}, {"frequency_cm-1": 421, "symmetry": "Au", "relative_intensity": 3, "raman_active": false, "kinetic_energy": "O 98%", "motion": "bends PO₄ groups"}, {"frequency_cm-1": 435, "symmetry": "Au", "relative_intensity": 3, "raman_active": false, "kinetic_energy": "O 98%", "motion": "bends PO₄ groups"}, {"frequency_cm-1": 437, "symmetry": "Ag", "relative_intensity": null, "raman_active": true, "kinetic_energy": "O 98%", "motion": "bends PO₄ groups"}, {"frequency_cm-1": 440, "symmetry": "Ag", "relative_intensity": null, "raman_active": true, "kinetic_energy": "O 97%", "motion": "bends PO₄ groups"}, {"frequency_cm-1": 449, "symmetry": "Au", "relative_intensity": 2, "raman_active": false, "kinetic_energy": "O 97%", "motion": "bends PO₄ groups"}, {"frequency_cm-1": 476, "symmetry": "Ag", "relative_intensity": null, "raman_active": true, "kinetic_energy": "O 93%", "motion": "stretches Sn–O"}, {"frequency_cm-1": 477, "symmetry": "Au", "relative_intensity": 39, "raman_active": false, "kinetic_energy": "O 94%", "motion": "stretches Sn–O"}, {"frequency_cm-1": 506, "symmetry": "Au", "relative_intensity": 12, "raman_active": false, "kinetic_energy": "O 93%", "motion": "stretches Sn–O"}, {"frequency_cm-1": 507, "symmetry": "Ag", "relative_intensity": null, "raman_active": true, "kinetic_energy": "O 93%", "motion": "stretches Sn–O"}, {"frequency_cm-1": 513, "symmetry": "Au", "relative_intensity": 3, "raman_active": false, "kinetic_energy": "O 74%, P 24%", "motion": "bends PO₄ groups"}, {"frequency_cm-1": 525, "symmetry": "Ag", "relative_intensity": null, "raman_active": true, "kinetic_energy": "O 76%, P 22%", "motion": "bends PO₄ groups"}, {"frequency_cm-1": 525, "symmetry": "Au", "relative_intensity": 6, "raman_active": false, "kinetic_energy": "O 72%, P 27%", "motion": "bends PO₄ groups"}, {"frequency_cm-1": 533, "symmetry": "Ag", "relative_intensity": null, "raman_active": true, "kinetic_energy": "O 78%, P 19%", "motion": "bends PO₄ groups"}, {"frequency_cm-1": 536, "symmetry": "Au", "relative_intensity": 40, "raman_active": false, "kinetic_energy": "O 88%", "motion": "stretches Sn–O"}, {"frequency_cm-1": 546, "symmetry": "Ag", "relative_intensity": null, "raman_active": true, "kinetic_energy": "O 83%, P 16%", "motion": "bends PO₄ groups"}, {"frequency_cm-1": 556, "symmetry": "Au", "relative_intensity": 9, "raman_active": false, "kinetic_energy": "O 80%, P 18%", "motion": "bends PO₄ groups"}, {"frequency_cm-1": 562, "symmetry": "Ag", "relative_intensity": null, "raman_active": true, "kinetic_energy": "O 76%, P 22%", "motion": "bends PO₄ groups"}, {"frequency_cm-1": 566, "symmetry": "Au", "relative_intensity": 9, "raman_active": false, "kinetic_energy": "O 75%, P 23%", "motion": "bends PO₄ groups"}, {"frequency_cm-1": 572, "symmetry": "Ag", "relative_intensity": null, "raman_active": true, "kinetic_energy": "O 77%, P 22%", "motion": "bends PO₄ groups"}, {"frequency_cm-1": 576, "symmetry": "Au", "relative_intensity": 46, "raman_active": false, "kinetic_energy": "O 83%", "motion": "stretches Sn–O"}, {"frequency_cm-1": 580, "symmetry": "Ag", "relative_intensity": null, "raman_active": true, "kinetic_energy": "O 76%, P 21%", "motion": "bends PO₄ groups"}, {"frequency_cm-1": 589, "symmetry": "Au", "relative_intensity": 14, "raman_active": false, "kinetic_energy": "O 73%, P 25%", "motion": "bends PO₄ groups"}, {"frequency_cm-1": 605, "symmetry": "Au", "relative_intensity": 9, "raman_active": false, "kinetic_energy": "O 75%, P 23%", "motion": "bends PO₄ groups"}, {"frequency_cm-1": 605, "symmetry": "Ag", "relative_intensity": null, "raman_active": true, "kinetic_energy": "O 81%, P 16%", "motion": "bends PO₄ groups"}, {"frequency_cm-1": 609, "symmetry": "Ag", "relative_intensity": null, "raman_active": true, "kinetic_energy": "O 79%, P 18%", "motion": "bends PO₄ groups"}, {"frequency_cm-1": 928, "symmetry": "Ag", "relative_intensity": null, "raman_active": true, "kinetic_energy": "O 72%, P 27%", "motion": "stretches P–O"}, {"frequency_cm-1": 935, "symmetry": "Au", "relative_intensity": 39, "raman_active": false, "kinetic_energy": "O 80%, P 20%", "motion": "stretches P–O"}, {"frequency_cm-1": 942, "symmetry": "Ag", "relative_intensity": null, "raman_active": true, "kinetic_energy": "O 86%", "motion": "stretches P–O"}, {"frequency_cm-1": 946, "symmetry": "Au", "relative_intensity": 6, "raman_active": false, "kinetic_energy": "O 94%", "motion": "stretches P–O"}, {"frequency_cm-1": 956, "symmetry": "Au", "relative_intensity": 71, "raman_active": false, "kinetic_energy": "O 65%, P 35%", "motion": "stretches P–O antisymmetrically"}, {"frequency_cm-1": 960, "symmetry": "Ag", "relative_intensity": null, "raman_active": true, "kinetic_energy": "O 58%, P 42%", "motion": "stretches P–O antisymmetrically"}, {"frequency_cm-1": 973, "symmetry": "Ag", "relative_intensity": null, "raman_active": true, "kinetic_energy": "O 84%, P 15%", "motion": "stretches P–O"}, {"frequency_cm-1": 990, "symmetry": "Au", "relative_intensity": 98, "raman_active": false, "kinetic_energy": "O 61%, P 38%", "motion": "stretches P–O antisymmetrically"}, {"frequency_cm-1": 991, "symmetry": "Ag", "relative_intensity": null, "raman_active": true, "kinetic_energy": "O 66%, P 34%", "motion": "stretches P–O antisymmetrically"}, {"frequency_cm-1": 994, "symmetry": "Au", "relative_intensity": 100, "raman_active": false, "kinetic_energy": "O 68%, P 32%", "motion": "stretches P–O antisymmetrically"}, {"frequency_cm-1": 1022, "symmetry": "Au", "relative_intensity": 25, "raman_active": false, "kinetic_energy": "O 59%, P 41%", "motion": "stretches P–O antisymmetrically"}, {"frequency_cm-1": 1027, "symmetry": "Ag", "relative_intensity": null, "raman_active": true, "kinetic_energy": "O 58%, P 42%", "motion": "stretches P–O antisymmetrically"}, {"frequency_cm-1": 1031, "symmetry": "Ag", "relative_intensity": null, "raman_active": true, "kinetic_energy": "O 58%, P 42%", "motion": "stretches P–O antisymmetrically"}, {"frequency_cm-1": 1038, "symmetry": "Au", "relative_intensity": 31, "raman_active": false, "kinetic_energy": "O 58%, P 42%", "motion": "stretches P–O antisymmetrically"}, {"frequency_cm-1": 1042, "symmetry": "Ag", "relative_intensity": null, "raman_active": true, "kinetic_energy": "O 61%, P 39%", "motion": "stretches P–O antisymmetrically"}, {"frequency_cm-1": 1086, "symmetry": "Au", "relative_intensity": 23, "raman_active": false, "kinetic_energy": "O 62%, P 38%", "motion": "stretches P–O antisymmetrically"}]}, "structure": {"cell": {"a": 7.209, "b": 7.233, "c": 12.994, "alpha": 88.56, "beta": 86.54, "gamma": 61.73}, "sites": [["Sn", "2i", -0.0023, 0.3064, 0.3349], ["Sn", "2i", 0.062, 0.7664, 0.3684], ["Sn", "2i", 0.1964, 0.194, 0.8819], ["Sn", "2i", 0.325, 0.6928, 0.1249], ["Sn", "2i", 0.4432, 0.7828, 0.6414], ["P", "2i", 0.0617, 0.8029, 0.8954], ["P", "2i", 0.4768, 0.2385, 0.6223], ["O", "2i", 0.061, 0.7084, 0.212], ["O", "2i", 0.0792, 0.7089, 0.0062], ["O", "2i", 0.1112, 0.6266, 0.8172], ["O", "2i", 0.1154, 0.9093, 0.6494], ["O", "2i", 0.1673, 0.025, 0.1144], ["O", "2i", 0.2232, 0.8839, 0.8808], ["O", "2i", 0.3194, 0.4737, 0.6134], ["O", "2i", 0.3473, 0.7908, 0.3051], ["O", "2i", 0.3582, 0.1197, 0.6655], ["O", "2i", 0.4105, 0.8519, 0.4824]], "relaxed_in": "r²SCAN", "starting_structure": "a calculated one from the Materials Project"}, "ground_state": {"method": "r²SCAN", "program": "dft", "energy_above_hull_meV_per_atom": 0, "magnetic_order": "none"}, "notes_on_the_results": {"notes": ["The second strongest line, at 990 cm⁻¹, is 98% as strong as the strongest, so a small error could make them change places.", "The Born charges, as means over directions and each element's atoms, are 2.76 for Sn, 4.06 for P and −2.19 for O. A line's dipole needn't follow from the mean Born charges, since their principal values run from 2.09 to 3.36 for Sn, from 2.92 to 5.09 for P and from −3.81 to −0.86 for O."]}, "run_times": {"this_property": ["r²SCAN DFPT Γ-point phonons, permittivity and Born charges with their ground state (34 atoms, 18 k-points, further k-points of its own for the field's response): 2.5 min on 16 vCPUs (AMD EPYC)."]}}